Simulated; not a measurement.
{"formula": "Mn3FeO8", "space_group": "P6_3mc", "property": "electric field gradients and quadrupole couplings", "method": {"name": "r²SCAN+U (U = 1.7 eV on Mn and 2.5 eV on Fe)", "program": "dft", "known_error": "In our tests on 74 crystals, none a known magnet or with a U, 83 quadrupole couplings lay typically 10% from the measured ones, but small ones can be far off, and in four salts with nearly degenerate d orbitals Fe's Mössbauer splittings were mostly 1.6 to 3 times too large."}, "notes": ["The gradients are for atoms at rest. Vzz is the tensor's principal value of largest size. A coupling is the size of eQVzz/h, for the isotope's tabulated quadrupole moment Q (Stone, IAEA, INDC(NDS)-0833, 2021). A site's number counts its element's sites in the structure's order.", "The remaining notes are on the crystal's structure and ground state.", "In our tests on oxides, the gap in r²SCAN with a U missed measured ones by 0.5 eV on average, and was about as often too wide as too narrow.", "r²SCAN+U can choose the wrong magnetic order, or give one to a crystal that really has none."], "caution": "Some of these results are doubtful; see the notes after them.", "structure": {"cell": {"a": 5.677, "c": 8.851}, "sites": [["Mn", "6c", 0.1678, 0.8322, 0], ["Fe", "2b", "1/3", "2/3", 0.2792], ["O", "2a", 0, 0, 0.1044], ["O", "2b", "1/3", "2/3", 0.8909], ["O", "6c", 0.1659, 0.8341, 0.3898], ["O", "6c", 0.4801, 0.5199, 0.1245]], "relaxed_in": "r²SCAN+U (U = 1.7 eV on Mn and 2.5 eV on Fe)", "starting_structure": "a calculated one from the Alexandria database"}, "values": {"sites": {"Mn": {"Vzz_1e21_V_per_m2": -1.71, "asymmetry": 1.0, "isotope": "55Mn", "quadrupole_coupling_size_MHz": 13.7, "highest_NQR_line_MHz": 3.62}, "Fe": {"Vzz_1e21_V_per_m2": -3.72, "asymmetry": 0.0}, "O1": {"Vzz_1e21_V_per_m2": -3.93, "asymmetry": 0.0, "isotope": "17O", "quadrupole_coupling_size_MHz": 2.43, "highest_NQR_line_MHz": 0.73}, "O2": {"Vzz_1e21_V_per_m2": -3.89, "asymmetry": 0.0, "isotope": "17O", "quadrupole_coupling_size_MHz": 2.41, "highest_NQR_line_MHz": 0.723}, "O3": {"Vzz_1e21_V_per_m2": -8.93, "asymmetry": 0.03, "isotope": "17O", "quadrupole_coupling_size_MHz": 5.53, "highest_NQR_line_MHz": 1.66}, "O4": {"Vzz_1e21_V_per_m2": -7.18, "asymmetry": 0.35, "isotope": "17O", "quadrupole_coupling_size_MHz": 4.45, "highest_NQR_line_MHz": 1.3}}}, "ground_state": {"method": "r²SCAN+U", "program": "dft", "energy_above_hull_meV_per_atom": 95, "magnetic_order": "ferrimagnetic", "kind_of_order_is_decided_in_this_method": false}, "notes_on_the_results": {"notes": ["By Löwdin's projections, Mn's d orbitals hold 4.98 electrons, and dxy + dx²−y² − (dxz + dyz)/2 − dz² is 0.00, with z along the axis of Vzz. These counts move charge from anions to cations, so they compare only between sites with like neighbours, and to about 0.03 electron. A positive imbalance makes Vzz more positive, but uneven p orbitals, which aren't counted, often outweigh it.", "The gradients are those of the magnetic state, whose order, uneven filling of the orbitals or slight distortion can give a site a gradient or an asymmetry that the structure's symmetry forbids. Where it makes a site's atoms differ, the largest is given. Vzz runs from ±1.57 to 1.71 at Mn, from −3.72 to −0.61 at Fe, from −3.93 to −3.22 at O1, from −3.89 to −3.02 at O2, from −8.93 to −8.49 at O3 and from −7.18 to +6.66 at O4. An NQR line leaves out the hyperfine field of that order, which would split it.", "Where the asymmetry is near 1, Vzz's sign and axis say little.", "The remaining notes are on the crystal's structure and ground state.", "The magnetic order is undecided, since the lowest states are too close to rank with confidence.", "In its magnetic order, a distortion shifts atoms by up to 0.08 Å, which is averaged out in the structure that is given."]}, "run_times": {"this_property": ["r²SCAN+U single point with electric field gradients (24 atoms, 240 k-points, spin-polarised): 32 s on 16 vCPUs (AMD EPYC).", "r²SCAN+U single point (24 atoms, 240 k-points, spin-polarised): 49 s on 16 vCPUs (AMD EPYC).", "Together these used 22 vCPU-minutes."]}}